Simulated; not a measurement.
{"film": "amorphous In–Ga–Zn oxide (In:Ga:Zn = 2:1:1)", "defect": "one added H", "method": "Plane-wave PAW DFT in our DFT code, at the one k-point (¼, ¼, ¼) and at the film's own fixed lattice. r²SCAN found the structures, with the middle of a smooth cutoff at 330 eV in the searches and then at 540 eV. HSE06, DD-PBE0 and HISS are single points at those structures, at 510 eV. DD-PBE0 has 1/ε∞ = 0.267 of exact exchange, by the film's calculated ε∞, and HISS is a double range-separated hybrid. An even number of electrons was relaxed without spin, and then tested for a lower magnetic state in r²SCAN, but in the hybrids only at saddles with a narrow gap. \"HSE06, relaxed\" is no single point, but has each structure converged again in HSE06. At each charge DFT relaxed starting structures about the site, and for a full shell that stayed there a learned potential proposed more. The lowest form at the site was taken, which needn't be the lowest in the cell. Where hops were searched, it then settled, step by step, into any lower minimum that it reaches with its electrons kept, either over less than 0.2 eV or, if that minimum is no hop away, by a way no higher than its lowest hop. Values are for the settled form unless they say otherwise. H was searched throughout one sphere, of radius 3.5 Å about an O, so its forms lie at different places. At +1 it's a hydroxyl. At −1 it was searched as H⁻ on metal, and separately as a hydroxyl beside two electrons that metals trap within 4.2 Å of the H, and a level takes the lower of those in each method unless it says otherwise. That second search mostly began by drawing two metals together as the O between them made way. It had no learned potential, hops or settling, so how fast its form arises is unknown, and charge 0 wasn't started from it. A formation energy has the Fermi level at the conduction edge, counts O from ½O₂ and H from ½H₂ at rest, and has Kumagai and Oba's correction for a charge's images. A level (q/q′) is the Fermi level at which those charges tie. Levels are counted from the same method's conduction edge in the perfect cell, with its atoms at rest, so a negative one is in the gap and a positive one in the band. A hop moves an O or H by over 1.5 Å to another site, or changes what an H is bonded to. It keeps any trapped electrons at every minimum and saddle on its way, and in r²SCAN has a barrier back of at least 0.15 eV. Its barrier is r²SCAN's highest saddle over the start, with no zero-point energy or correction for images. Where it has several, those within 0.1 eV of that one were tested too, and some lower ones, as where its prefactor is large. Its rate adds the waiting time over any of them that lengthens the wait by a quarter or more in some method. An untested one may still be the slowest. A rate is along that one way, and counts no time in any minimum but the start. A hop's end may fall further. A single hop may be undone, so these aren't the activation energies of diffusion. Rates are from harmonic transition-state theory with quantum modes and no thermal expansion, times Skodje and Truhlar's tunnelling factor for a parabolic barrier. A prefactor is one saddle's rate divided by exp(−barrier/kT), so it includes the zero-point energy, which the barrier leaves out. Every method's rate has r²SCAN's prefactor, in which any other mode within 15 cm⁻¹ of zero counts as 15. A site that has no such form, as one that traps nothing, has no value. A hop is a site's lowest of its sort in r²SCAN, even where the defect would sooner ionise. A site has no value where none of that sort was converged, and may have none where its search suggests a lower one, so those that have one needn't be typical. Nor has it one in a method in which the hop is shallow, with a filled level at its start or a counted saddle over the conduction edge or within 0.3 eV of it. Two sites of a cell that give the same values, as where they lead to one form, count once. Each quantity is over the sites that have it in all the methods shown, and a method that lacks over a fifth of its sites isn't shown. Sites are grouped by the metals about the vacant site, the hydroxyl's O or the hydride, and for a level about the O that was taken out.", "film's_making": "The film is modelled by 8 cubic, periodic and stoichiometric cells of 171 atoms, with no surface and no hydrogen of their own. A learned potential cooled each from a melt, at 10 K/ps from 1,900 to 700 K, at no pressure. r²SCAN relaxed the cells to zero pressure, though a cube keeps a shear stress of about 1 GPa, and aged them: it put a vacancy (neutral, and +2) or a proton at each O, or a hydride beside each metal atom, relaxed, undid that and relaxed again, and kept any form that was over 0.04 eV lower with no O–O or metal–metal bond. A wider search can still find lower ones. A sputtered or ALD film isn't made so, and its structure may differ.", "known_errors": {"levels": "At 34 sites r²SCAN's search was repeated with twice the effort and another seed. Of their 60 forms, 49 kept their energy within 0.05 eV. Seven came out lower, by up to 0.4 eV (about 30% of r²SCAN's gap), and four higher, by up to 0.75. Forms in five compositions were relaxed again in cells eight times as large, in r²SCAN at the lower cutoff and with no new search. Some bare vacancies then gave their electrons to the band, and fell by 0.4 to 1.5 eV (30% of r²SCAN's gap or more), so the small cell can hold forms that a film wouldn't. They were all three neutral ones whose filled level lay within 0.3 eV of the conduction edge, three of 13 from there to 0.7, and seven of nine at +1 within 0.6, but none of 13 deeper forms. With electrons kept at the defect, 39 levels moved by 0.05 eV (root mean square; 4% of that gap), and 81 formation energies by 0.06, but 20 others, in which more than five atoms move over 0.5 Å, by 0.18 (15%). At the same structures, 16 r²SCAN levels differed in VASP by 0.04 eV, and 40 formation energies by 0.07 (root mean squares; 3 and 5% of the gap). From each method's conduction edge, 29 levels lay on average 0.57 eV higher in r²SCAN than in the RPA with G₀W₀'s edge, and 0.40 higher in HSE06 (19 and 14% of G₀W₀'s gap). DD-PBE0's and HISS's differed from the RPA's by 2 and 5% of it (root mean squares), though their gaps are 17% wider. Those tests were made before the hydroxyl was searched at −1. With about twice the starts its energy stayed within 0.05 eV at 17 of 24 sites, fell at six, by up to 0.3 eV (about 25% of r²SCAN's gap), and rose at one, by 0.4. A site then also starts from the whole cell's other minima, which lowered about one in eight, by a median of 0.3 eV and up to 1.2. Others may be missed by as much. In cells eight times as large, 20 forms with two electrons trapped beside one H were relaxed again too. Five of the nine whose filled level lay over r²SCAN's conduction edge or within 0.3 eV of it gave them to the band, but none of 11 deeper ones. With their electrons kept, their levels moved by 0.05 eV (root mean square; 3% of r²SCAN's gap). With the hydroxyl, 13 r²SCAN levels differed in VASP by 0.02 eV (2% of the gap), and 11 lay on average 0.57 eV over the RPA's, HSE06's 0.36 over, DD-PBE0's 0.04 under and HISS's 0.06 over (19, 12, 1 and 2% of G₀W₀'s gap). The correction for images puts its whole charge at the H, which by a model of two point charges lowers its level by about 0.02 eV.", "hops": "At 34 sites r²SCAN's search was repeated with twice the effort and another seed. Of their 50 lowest barriers, 37 stayed within 0.05 eV. The rest moved by a median of 24%, and three several-fold, mostly as the defect began in another form. At the full cutoff and with opposite finite differences, 12 hops' r²SCAN prefactors moved by 0.08 of a decade (root mean square; 20%), but the harmonic approximation itself wasn't tested. Converged again in cells eight times as large, in r²SCAN at the lower cutoff, 61 barriers moved by 0.10 eV (root mean square; 12% of their mean), and most where the defect rearranges the film widely. Nine more had saddles whose filled level lay over r²SCAN's conduction edge or within 0.3 eV of it, and at least four of those ionised. Even with their electrons kept at the defect, the nine fell by 25% on average (17% in HSE06 at those structures), and two by over 75%. At the same structures, 31 r²SCAN barriers differed in VASP by 0.05 eV (root mean square; 6%). Against the RPA at the same structures, 36 barriers of defects with H were on average 12% lower in r²SCAN, and 7 to 8% in HSE06 and DD-PBE0, while HISS's scattered by 12%. For 24 of bare vacancies, the root mean square difference was 5% in HSE06 and DD-PBE0, 10% in r²SCAN and 14% in HISS. "}, "lab_check": {"levels": "We found no measured thermodynamic level or formation energy of this defect in an amorphous film, so those and their trends with composition are unchecked. r²SCAN and HSE06 make H a shallow donor in crystalline ZnO, In₂O₃ and β-Ga₂O₃, as H or muonium is observed to be, while DD-PBE0 and HISS put its (+1/−1) level 0.3 eV under β-Ga₂O₃'s conduction edge. In dense amorphous InGaZnO₄ each method makes the lowest H⁺ stabler than the lowest H⁻ up to the conduction edge, in all eight cells, and in HSE06 no neutral atom was stable at any of 58 sites, as measured carriers and muons imply. A hydroxyl beside two trapped electrons, which was searched after that check, is stabler than the cell's lowest H⁺ at the edge in one of them in DD-PBE0 and HISS, and in none in r²SCAN or HSE06. With no bar set, H⁻'s filled level there (at the 50 or so sites where it stood out from the valence band) was on average 27% shallower in HSE06 than a measured state that grows with H but may be OH's, and 3 to 6% deeper in HISS and DD-PBE0. Five of hydrogen's harmonic wavenumbers in crystalline ZnO and In₂O₃ were 5.3% from measured ones in r²SCAN (root mean square, with the stretches' anharmonicity taken out), which just misses our bar of 5%. HSE06's gap of amorphous InGaZnO₄ is 21% under measured ones, and DD-PBE0's and HISS's are 8 to 9% over.", "hops": "We found no measurement of single hops in a film, or of H⁻'s, so only H⁺'s long-range diffusion was tested. For H⁺ in crystalline In₂O₃, HSE06's diffusivity at 450 °C was 6 times the measured one, within our bar of 30 times, but its activation energy was 44% (0.21 eV) too high, which misses our bar of 25%. In amorphous InGaZnO₄, HSE06's diffusivity (a geometric mean of eight cells) was off from four measured ones by a factor of 12 (from the logarithms' root mean square), within the bar of 30, being about 12 times too low at 100 °C and 19 times too high at 400. Its activation energy was 54% (0.44 eV) over the slope through those four, which misses the bar of 25%, and the other methods' were 46 to 68% over. The search was widened after the first comparison, in which HSE06 had a factor of 14 and 61%. The four are from one study, by way of a later paper's figure, of films rich in H whose ratio we took to be 1:1:1, and don't lie on one line: deuterium's slope up to 200 °C is 0.89 eV, and H's from 300 °C is 1.29. In crystalline ZnO, where we set no bar as measured slopes disagree, HSE06's diffusivity at 300 °C was about 85 times two measured ones, which traps may lower. Models of films' anneals and transistors' drift that were built on like calculations have missed their tests against measurements."}, "density_g/cm³": 6.1, "sites": "32 in 8 cells, each chosen at random, apart from its cell's others", "mean_gap_eV": {"r²SCAN": 1.25, "HSE06": 2.33, "DD-PBE0": 3.19, "HISS": 3.26, "HSE06, relaxed": 2.4}, "sites_that_trap_no_further_electrons_in_r²SCAN,_which_alone_searched_them": 0, "other_sites_by_their_stable_charge_at_the_conduction_edge,_before_any_hop": {"r²SCAN": {"+1": 32}, "HSE06": {"+1": 32}, "DD-PBE0": {"+1": 29, "−1": 3}, "HISS": {"+1": 30, "−1": 2}, "HSE06, relaxed": {"+1": 26}}, "sites_whose_lowest_way_out_found_in_r²SCAN_is_to_ionise,_by_charge": {"−1": 7}, "the level (+1/−1) from the conduction edge, in eV": {"sites": 26, "mean": {"r²SCAN": 0.93, "HSE06": 0.77, "DD-PBE0": 0.41, "HISS": 0.49, "HSE06, relaxed": 0.72}, "standard_deviation": {"r²SCAN": 0.25, "HSE06": 0.26, "DD-PBE0": 0.27, "HISS": 0.28, "HSE06, relaxed": 0.26}, "least": {"r²SCAN": 0.48, "DD-PBE0": -0.05, "HISS": -0.02, "HSE06, relaxed": 0.27}, "most": {"r²SCAN": 1.32, "HSE06": 1.19, "DD-PBE0": 0.85, "HISS": 0.99, "HSE06, relaxed": 1.15}, "note": "At 16 of those 26 sites it rests on a form that is shallow in r²SCAN, with a filled level over the conduction edge or within 0.3 eV of it, and half or more of such forms ionised in a larger cell."}, "the level (+1/−1) from the conduction edge once each charge has made the most downhill of its lowest few hops, if any, in eV": {"sites": 28, "mean": {"r²SCAN": 0.95, "HSE06": 0.79, "DD-PBE0": 0.44, "HISS": 0.51, "HSE06, relaxed": 0.75}, "standard_deviation": {"r²SCAN": 0.24, "HSE06": 0.25, "DD-PBE0": 0.26, "HISS": 0.27, "HSE06, relaxed": 0.25}, "least": {"r²SCAN": 0.53, "HSE06": 0.34, "DD-PBE0": -0.02, "HISS": 0.0, "HSE06, relaxed": 0.3}, "most": {"r²SCAN": 1.32, "HSE06": 1.19, "DD-PBE0": 0.85, "HISS": 0.99, "HSE06, relaxed": 1.15}, "note": "At 17 of those 28 sites it rests on a form that is shallow in r²SCAN, with a filled level over the conduction edge or within 0.3 eV of it, and half or more of such forms ionised in a larger cell."}, "the formation energy at charge +1, in eV": {"sites": 31, "mean": {"r²SCAN": -0.99, "HSE06": -0.82, "DD-PBE0": -0.46, "HISS": -0.48, "HSE06, relaxed": -0.78}, "standard_deviation": {"r²SCAN": 0.23, "HSE06": 0.24, "DD-PBE0": 0.24, "HISS": 0.26, "HSE06, relaxed": 0.24}, "least": {"r²SCAN": -1.59, "HSE06": -1.47, "DD-PBE0": -1.11, "HISS": -1.19, "HSE06, relaxed": -1.42}, "most": {"r²SCAN": -0.48, "DD-PBE0": 0.03, "HISS": 0.03, "HSE06, relaxed": -0.29}, "HSE06's_mean_by_the_metals": {"In2": "-0.62 at 3 sites", "In2Zn": "-0.74 at 6 sites", "In3": "-0.81 at 8 sites", "InGaZn": "-0.97 at 3 sites", "InZn2": "-0.89 at 3 sites"}}, "the formation energy at charge −1, in eV": {"sites": 27, "mean": {"r²SCAN": 0.88, "HSE06": 0.73, "DD-PBE0": 0.38, "HISS": 0.52, "HSE06, relaxed": 0.68}, "standard_deviation": {"r²SCAN": 0.43, "HSE06": 0.43, "DD-PBE0": 0.44, "HISS": 0.44, "HSE06, relaxed": 0.42}, "least": {"r²SCAN": -0.1, "HSE06": -0.17, "DD-PBE0": -0.51, "HSE06, relaxed": -0.21}, "most": {"r²SCAN": 1.48, "HSE06": 1.29, "DD-PBE0": 0.94, "HISS": 1.12, "HSE06, relaxed": 1.24}, "note": "At 16 of those 27 sites it rests on a form that is shallow in r²SCAN, with a filled level over the conduction edge or within 0.3 eV of it, and half or more of such forms ionised in a larger cell."}, "the trapped electrons' Kohn–Sham level, where it's the highest filled one, at charge −1, from the conduction edge, in eV": {"sites": 27, "mean": {"r²SCAN": -0.23, "HSE06": -0.76, "DD-PBE0": -1.53, "HISS": -1.24, "HSE06, relaxed": -0.91}, "standard_deviation": {"HSE06": 0.41, "DD-PBE0": 0.44, "HISS": 0.5, "HSE06, relaxed": 0.35}, "least": {"r²SCAN": -1.04, "HSE06": -1.76, "DD-PBE0": -2.56, "HISS": -2.4, "HSE06, relaxed": -1.82}, "most": {"r²SCAN": 0.35, "HSE06": 0.06, "DD-PBE0": -0.61, "HISS": -0.14, "HSE06, relaxed": -0.22}, "note": "It leaves out any site whose level is buried in the valence band in one of these methods, and so may be too shallow. At 17 of those 27 sites it rests on a form that is shallow in r²SCAN, with a filled level over the conduction edge or within 0.3 eV of it, and half or more of such forms ionised in a larger cell."}, "the level (+1/−1) from the conduction edge with H⁻ alone at −1, in eV": {"sites": 30, "mean": {"r²SCAN": 1.18, "HSE06": 1.04, "DD-PBE0": 0.67, "HISS": 0.69, "HSE06, relaxed": 0.99}, "standard_deviation": {"r²SCAN": 0.16, "HSE06": 0.17, "DD-PBE0": 0.17, "HISS": 0.19, "HSE06, relaxed": 0.17}, "least": {"r²SCAN": 0.91, "HSE06": 0.77, "DD-PBE0": 0.4, "HISS": 0.38, "HSE06, relaxed": 0.71}, "most": {"r²SCAN": 1.56, "HSE06": 1.45, "DD-PBE0": 1.1, "HISS": 1.17, "HSE06, relaxed": 1.41}}, "the formation energy at charge −1 with H⁻ alone, in eV": {"sites": 31, "mean": {"r²SCAN": 1.38, "HSE06": 1.26, "DD-PBE0": 0.89, "HISS": 0.91, "HSE06, relaxed": 1.22}, "standard_deviation": {"r²SCAN": 0.22, "HSE06": 0.24, "DD-PBE0": 0.25, "HISS": 0.29, "HSE06, relaxed": 0.24}, "least": {"r²SCAN": 0.96, "HSE06": 0.74, "DD-PBE0": 0.35, "HISS": 0.25, "HSE06, relaxed": 0.7}, "most": {"r²SCAN": 1.76, "HSE06": 1.67, "DD-PBE0": 1.31, "HISS": 1.38, "HSE06, relaxed": 1.63}, "HSE06's_mean_by_the_metals": {"In": "1.25 at 4 sites", "In2": "1.18 at 7 sites", "InGa": "1.20 at 5 sites", "InZn": "1.33 at 5 sites"}}, "the energy at charge −1 of the hydroxyl beside trapped electrons, over H⁻'s, in eV": {"sites": 26, "mean": {"r²SCAN": -0.49, "HSE06": -0.53, "DD-PBE0": -0.51, "HISS": -0.36, "HSE06, relaxed": -0.54}, "standard_deviation": {"r²SCAN": 0.4, "HSE06": 0.4, "DD-PBE0": 0.41, "HISS": 0.47, "HSE06, relaxed": 0.39}, "least": {"r²SCAN": -1.49, "HSE06": -1.55, "DD-PBE0": -1.53, "HISS": -1.39, "HSE06, relaxed": -1.5}, "most": {"r²SCAN": 0.25, "HSE06": 0.01, "DD-PBE0": 0.02, "HISS": 0.24, "HSE06, relaxed": 0.05}, "note": "At 16 of those 26 sites it rests on a form that is shallow in r²SCAN, with a filled level over the conduction edge or within 0.3 eV of it, and half or more of such forms ionised in a larger cell."}, "the highest filled Kohn–Sham level with over 8% on H, where that is near or over the valence edge, at charge −1, from the conduction edge, in eV": {"sites": 25, "mean": {"HSE06": -1.87, "DD-PBE0": -2.7, "HISS": -2.67, "HSE06, relaxed": -1.91}, "standard_deviation": {"HSE06": 0.23, "DD-PBE0": 0.23, "HISS": 0.26, "HSE06, relaxed": 0.21}, "least": {"HSE06": -2.15, "DD-PBE0": -2.99, "HISS": -3.0, "HSE06, relaxed": -2.2}, "most": {"HSE06": -1.41, "DD-PBE0": -2.24, "HISS": -2.16, "HSE06, relaxed": -1.49}, "HSE06's_mean_by_the_metals": {"In": "-1.97 at 4 sites", "In2": "-2.01 at 6 sites", "InGa": "-2.04 at 4 sites", "InZn": "-1.66 at 4 sites"}, "note": "It leaves out any site whose level is buried in the valence band in one of these methods, and so may be too shallow."}, "the barrier of the lowest hop found at charge +1 (the proton moves to another O), in eV": {"sites": 29, "mean": {"r²SCAN": 0.69, "HSE06": 0.71, "DD-PBE0": 0.72, "HISS": 0.77, "HSE06, relaxed": 0.71}, "standard_deviation": {"r²SCAN": 0.28, "HSE06": 0.28, "DD-PBE0": 0.28, "HISS": 0.3, "HSE06, relaxed": 0.29}, "least": {"r²SCAN": 0.35, "HISS": 0.3}, "most": {"r²SCAN": 1.56, "HSE06": 1.56, "DD-PBE0": 1.56, "HISS": 1.58, "HSE06, relaxed": 1.56}, "HSE06's_mean_by_the_metals": {"In2Zn": "0.57 at 6 sites", "In3": "0.74 at 7 sites", "InGaZn": "0.77 at 3 sites", "InZn2": "1.01 at 3 sites"}}, "log10 of the rate per second of the lowest hop found at charge +1 (the proton moves to another O), at 100 °C": {"sites": 29, "mean": {"r²SCAN": 4.7, "HSE06": 4.4, "DD-PBE0": 4.3, "HISS": 3.6, "HSE06, relaxed": 4.4}, "standard_deviation": {"r²SCAN": 4.2, "HSE06": 4.1, "DD-PBE0": 4.1, "HISS": 4.1, "HSE06, relaxed": 4.1}}, "log10 of the rate per second of the lowest hop found at charge +1 (the proton moves to another O), at 250 °C": {"sites": 29, "mean": {"r²SCAN": 7.0, "HSE06": 6.8, "DD-PBE0": 6.7, "HISS": 6.2, "HSE06, relaxed": 6.8}, "standard_deviation": {"r²SCAN": 3.0, "HSE06": 2.9, "DD-PBE0": 2.9, "HISS": 2.9, "HSE06, relaxed": 2.9}}, "log10 of the rate per second of the lowest hop found at charge +1 (the proton moves to another O), at 400 °C": {"sites": 29, "mean": {"r²SCAN": 8.3, "HSE06": 8.2, "DD-PBE0": 8.1, "HISS": 7.7, "HSE06, relaxed": 8.2}, "standard_deviation": {"r²SCAN": 2.3, "HSE06": 2.3, "DD-PBE0": 2.2, "HISS": 2.2, "HSE06, relaxed": 2.3}}, "the barrier of the lowest hop found at charge −1 (from H on metal to a hydroxyl), in eV": {"sites": 8, "mean": {"HSE06": 1.15, "DD-PBE0": 1.18, "HISS": 1.35, "HSE06, relaxed": 1.15}, "standard_deviation": {"HSE06": 0.33, "DD-PBE0": 0.33, "HISS": 0.36, "HSE06, relaxed": 0.34}, "least": {"HSE06": 0.63, "DD-PBE0": 0.66, "HISS": 0.8, "HSE06, relaxed": 0.63}, "most": {"HSE06": 1.51, "DD-PBE0": 1.54, "HISS": 1.76, "HSE06, relaxed": 1.54}, "note": "In r²SCAN the defect would probably ionise first at 1 of them, and the hop is shallow at 6 of them, where a larger cell would probably lower its barrier."}, "log10 of the rate per second of the lowest hop found at charge −1 (from H on metal to a hydroxyl), at 100 °C": {"sites": 8, "mean": {"HSE06": -1.1, "DD-PBE0": -1.5, "HISS": -3.8, "HSE06, relaxed": -1.2}, "standard_deviation": {"HSE06": 4.3, "DD-PBE0": 4.3, "HISS": 4.6, "HSE06, relaxed": 4.4}}, "log10 of the rate per second of the lowest hop found at charge −1 (from H on metal to a hydroxyl), at 250 °C": {"sites": 8, "mean": {"HSE06": 3.0, "DD-PBE0": 2.7, "HISS": 1.0, "HSE06, relaxed": 2.9}, "standard_deviation": {"HSE06": 3.1, "DD-PBE0": 3.1, "HISS": 3.3, "HSE06, relaxed": 3.2}}, "log10 of the rate per second of the lowest hop found at charge −1 (from H on metal to a hydroxyl), at 400 °C": {"sites": 8, "mean": {"HSE06": 5.3, "DD-PBE0": 5.0, "HISS": 3.8, "HSE06, relaxed": 5.2}, "standard_deviation": {"HSE06": 2.4, "DD-PBE0": 2.4, "HISS": 2.6, "HSE06, relaxed": 2.5}}, "the barrier of the lowest hop found at charge −1 (H moves among the metals), in eV": {"sites": 28, "mean": {"r²SCAN": 0.77, "HSE06": 0.79, "DD-PBE0": 0.79, "HISS": 0.86, "HSE06, relaxed": 0.79}, "standard_deviation": {"r²SCAN": 0.28, "HSE06": 0.3, "DD-PBE0": 0.3, "HISS": 0.33, "HSE06, relaxed": 0.3}, "least": {"r²SCAN": 0.28, "HSE06": 0.26, "DD-PBE0": 0.26, "HISS": 0.23, "HSE06, relaxed": 0.24}, "most": {"r²SCAN": 1.55, "HSE06": 1.58, "DD-PBE0": 1.59, "HISS": 1.68, "HSE06, relaxed": 1.59}, "HSE06's_mean_by_the_metals": {"In": "0.68 at 4 sites", "In2": "0.66 at 6 sites", "InGa": "0.90 at 4 sites", "InZn": "0.99 at 4 sites"}, "note": "In r²SCAN the defect would probably ionise first at 5 of them."}, "log10 of the rate per second of the lowest hop found at charge −1 (H moves among the metals), at 100 °C": {"sites": 28, "mean": {"r²SCAN": 2.9, "HSE06": 2.7, "DD-PBE0": 2.6, "HISS": 1.6, "HSE06, relaxed": 2.7}, "standard_deviation": {"r²SCAN": 3.7, "HSE06": 3.8, "DD-PBE0": 3.9, "HISS": 4.2, "HSE06, relaxed": 3.9}}, "log10 of the rate per second of the lowest hop found at charge −1 (H moves among the metals), at 250 °C": {"sites": 28, "mean": {"r²SCAN": 5.8, "HSE06": 5.7, "DD-PBE0": 5.6, "HISS": 4.9, "HSE06, relaxed": 5.7}, "standard_deviation": {"r²SCAN": 2.6, "HSE06": 2.8, "DD-PBE0": 2.8, "HISS": 3.0, "HSE06, relaxed": 2.8}}, "log10 of the rate per second of the lowest hop found at charge −1 (H moves among the metals), at 400 °C": {"sites": 28, "mean": {"r²SCAN": 7.4, "HSE06": 7.3, "DD-PBE0": 7.3, "HISS": 6.7, "HSE06, relaxed": 7.3}, "standard_deviation": {"r²SCAN": 2.1, "HSE06": 2.2, "DD-PBE0": 2.2, "HISS": 2.3, "HSE06, relaxed": 2.2}}}